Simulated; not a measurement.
{"material": "amorphous Si₄₆Mg₂₂Al₁₇Zr₁₅ oxide", "nominal_atomic_percent": {"Al": 6.31, "Mg": 8.16, "O": 62.89, "Si": 17.07, "Zr": 5.57}, "how_its_cells_were_made": "The learned potential PET-MAD-S 1.6 cooled 6 melts of about 99 atoms (starting temperature 3700 to 4300 K) at 82 to 94 K/ps, with its pressure corrected to DFT's, to 45% of their starting temperature, and then to 300 K in a few ps. VASP, in r²SCAN+rVV10 without spin, then relaxed each glass's atoms and volume at 0 K. Springs kept the hot anions from pairing. So fast a quench leaves more disorder than a real glass has, and the composition may really crystallise or unmix.", "cells": 6, "density": {"method": "The volume that VASP's r²SCAN+rVV10 gave after the learned potential's quench.", "known_error": "It was 4% from the measured density (root mean square) in 45 oxide glasses and dense films.", "g_per_cm3": 3.08}, "thermal_conductivity": {"method": "Calculated by the harmonic theory of Allen and Feldman, in r²SCAN+rVV10 without spin, by our plane-wave PAW DFT code. That relaxed each cell's atoms again at its volume, to 0.003 eV/Å, and found its force constants by perturbation theory, at 500 eV and Γ. They were interpolated to 4×4×4 wavevectors, with the long-ranged forces of the Born charges. A mode's diffusivity sums its couplings to the others by the heat flux, and we gave that sum's delta function a Gaussian's standard deviation of 1.4 to 1.5 meV, which is four spacings of the lower half of the modes. The modes have Bose–Einstein statistics, and the structure is frozen at every temperature. Anharmonicity, the long free paths of sound waves, any electrons' heat and a film's interfaces are left out.", "known_error": "It usually reads low, and it failed its check on films. For about 55 bulk oxide glasses at room temperature, it gave a median 0.8 of the measured value, and 0.65 to 1.1 for eight in ten. About a quarter of those were measured as diffusivities, which we multiplied by our own heat capacities. For 19 oxide and nitride films the median was 0.8 too, but that range was 0.5 to 1.6, and it predicted the changes between one laboratory's films no better than assuming none. In–Zn and In–Ga–Zn oxides read 0.45 to 0.75, and no oxide of Hf or Zr could be checked. Other temperatures are nearly unchecked, and the cold values can be much lower still, as Si₃N₄'s was at 100 K.", "numerical_tests": "In tests on three to fourteen oxide cells each, other k-points, a higher cutoff or HSE06 moved the value at 300 K by under 2%. Twice the atoms moved Al₂O₃'s by 2%, and SiO₂'s by −1 ± 8%. VASP's force constants, with our own sum, agreed within 3% in two cells.", "at_300_k_w_per_m_k": 0.924, "its_standard_error_over_the_cells": 0.02, "by_cell_at_300_k_w_per_m_k": {"1": 0.89, "2": 1.01, "3": 0.929, "4": 0.848, "5": 0.892, "6": 0.983}, "thermal_diffusivity_at_300_k_mm2_per_s": 0.436, "by_temperature_w_per_m_k": {"100 K": 0.442, "150 K": 0.63, "200 K": 0.762, "250 K": 0.856, "300 K": 0.924, "400 K": 1.02, "500 K": 1.07, "600 K": 1.1}}, "minimum_thermal_conductivity": {"method": "Cahill and Pohl's formula, for comparison, with the speeds of sound from Voigt's averages of VASP's r²SCAN+rVV10 elastic constants. For those a learned potential proposed how the ions follow a strain.", "known_error": "For about 75 oxides and nitrides, the value at 300 K was a median 1.0 times the measured one, and 0.7 to 1.6 for eight in ten. Such cells' Young's moduli average about a fifth under the measured ones, so the speeds are probably a tenth low.", "longitudinal_and_transverse_speeds_km_per_s": [5.95, 3.42], "at_300_k_w_per_m_k": 1.1, "at_high_temperature_w_per_m_k": 1.3}, "thermodynamics": {"method": "Our harmonic sums over the same r²SCAN+rVV10 modes of our DFT code, at constant volume.", "known_error": "They weren't checked against measurements. They leave out anharmonicity, expansion, the glass transition and the configurational entropy.", "heat_capacity_j_per_g_k": {"100 K": 0.242, "150 K": 0.389, "200 K": 0.511, "250 K": 0.609, "300 K": 0.687, "400 K": 0.799, "500 K": 0.871, "600 K": 0.918}, "vibrational_entropy_at_300_k_j_per_k_and_mole_of_atoms": 15.2, "zero_point_energy_mev_per_atom": 90.8}, "vibrations": {"method": "Our sums over the same harmonic r²SCAN+rVV10 modes and Allen–Feldman diffusivities of our DFT code, with the cells pooled. A participation ratio is 1 where all atoms share a mode's energy equally.", "known_error": "They weren't checked against measurements. In four cells of various glasses, VASP's wavenumbers agreed within about 5 cm⁻¹ (root mean square). So small a cell describes the lowest band poorly, and overstates a localised mode's participation ratio.", "columns": ["per cent of the modes", "their mean diffusivity in mm²/s", "per cent of the conductivity at 300 K", "their mean participation ratio at Γ", "per cent of the infrared intensity at Γ, by the Born charges of every cell"], "by_wavenumber_per_cm": {"0 to 100": [4.9, 0.879, 15.0, 0.35, 0.5], "100 to 200": [13.6, 0.605, 27.8, 0.43, 2.0], "200 to 300": [14.9, 0.461, 21.6, 0.44, 4.9], "300 to 400": [13.7, 0.383, 14.7, 0.45, 9.2], "400 to 500": [12.1, 0.337, 10.0, 0.42, 11.3], "500 to 600": [9.7, 0.26, 5.2, 0.35, 9.8], "600 to 700": [6.6, 0.202, 2.2, 0.25, 7.4], "700 to 800": [5.1, 0.158, 1.1, 0.19, 8.0], "800 to 900": [4.2, 0.123, 0.5, 0.11, 11.2], "900 to 1000": [6.6, 0.176, 0.9, 0.15, 16.2], "1000 to 1100": [5.7, 0.21, 0.7, 0.15, 13.7], "1100 to 1200": [2.7, 0.232, 0.3, 0.1, 5.3], "1200 to 1300": [0.2, 0.06, 0.0, 0.03, 0.4]}}, "dielectric_response": {"method": "Perturbation theory in r²SCAN+rVV10 by our DFT code, on a shifted 2×2×2 mesh, with the ions' part from the harmonic modes at Γ. One soft mode can dominate that part in a cell, so these are medians over every cell.", "known_error": "These weren't themselves checked against measurements. In 356 oxide cells both constants were a median 2% above those of a method in VASP, whose static constant erred by about 25% against measured oxides. That one was 1.6 to 1.8 times too high for five of nine films with much La or Zr, and only 0.4 to 0.6 of the four highest measured constants, those of Nb₂O₅, SrTa₂O₆, LaLuO₃ and a bismuth borate.", "electronic_dielectric_constant": 2.77, "static_dielectric_constant": 8.08, "mean_born_charges_e": {"Al": 2.74, "Mg": 2.09, "O": -1.83, "Si": 3.23, "Zr": 4.54}}, "run_times": ["r²SCAN+rVV10 relaxation, perturbation theory with a field and Allen–Feldman sums in our DFT code, 6 runs (97 to 102 atoms): 350 to 462 s each on 16 vCPUs (AMD EPYC, Intel Xeon)."]}